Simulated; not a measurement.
{"formula": "VMoRh6", "space_group": "P4/mmm", "property": "electric field gradients and quadrupole couplings", "method": {"name": "r²SCAN", "program": "dft", "known_error": "In our tests on 74 crystals, 83 quadrupole couplings of various elements lay typically 10% from the measured ones, and within 25% four times in five, though small ones can be far off."}, "notes": ["The gradients are for atoms at rest. Vzz is the tensor's principal value of largest size. A coupling is the size of eQVzz/h, for the isotope's tabulated quadrupole moment Q (Stone, IAEA, INDC(NDS)-0833, 2021). A site's number counts its element's sites in the structure's order."], "caution": "Some of these results are doubtful; see the notes after them.", "structure": {"cell": {"a": 5.377, "c": 3.804}, "sites": [["V", "1a", 0, 0, 0], ["Mo", "1c", 0.5, 0.5, 0], ["Rh", "2f", 0, 0.5, 0], ["Rh", "4k", 0.2487, 0.2487, 0.5]], "relaxed_in": "r²SCAN", "starting_structure": "a calculated one from the Alexandria database"}, "values": {"sites": {"V": {"Vzz_1e21_V_per_m2": -0.12, "asymmetry": 0.0, "Vzz_axis": "along c", "isotope": "51V", "quadrupole_coupling_size_MHz": 0.149, "highest_NQR_line_MHz": 0.032}, "Mo": {"Vzz_1e21_V_per_m2": -0.06, "asymmetry": 0.0, "isotope": "95Mo", "quadrupole_coupling_size_MHz": 0.03, "highest_NQR_line_MHz": 0.009}, "Rh1": {"Vzz_1e21_V_per_m2": -2.11, "asymmetry": 0.19}, "Rh2": {"Vzz_1e21_V_per_m2": -2.13, "asymmetry": 0.01}}}, "ground_state": {"method": "r²SCAN", "program": "dft", "energy_above_hull_meV_per_atom": 29, "magnetic_order": "none"}, "notes_on_the_results": {"notes": ["At V, a coarser mesh of k-points changes the gradient by 11%.", "By Löwdin's projections, V's d orbitals hold 3.76 electrons, and dxy + dx²−y² − (dxz + dyz)/2 − dz² is 0.00, with z along the axis of Vzz. These counts move charge from anions to cations, so they compare only between sites with like neighbours, and to about 0.03 electron. A positive imbalance makes Vzz more positive, but uneven p orbitals, which aren't counted, often outweigh it.", "At Mo, Rh1 and Rh2, a coarser mesh of k-points may change the gradient by up to a quarter, or by 0.04 × 10²¹ V/m² where it is small."]}, "run_times": {"this_property": ["r²SCAN single point with electric field gradients (8 atoms, 3,564 k-points): 12 s on 16 vCPUs (AMD EPYC).", "r²SCAN single point with electric field gradients (8 atoms, 1,764 k-points): 54 s on 4 vCPUs (Intel Xeon).", "r²SCAN single point (8 atoms, 784 k-points): 23 s on 4 vCPUs (Intel Xeon).", "Together these used 8.3 vCPU-minutes."]}}